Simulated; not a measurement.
{"formula": "KLiN2H4S2O6", "space_group": "P2_1", "property": "infrared spectrum", "method": {"name": "r²SCAN, from the harmonic vibrations at Γ and the Born charges", "program": "dft", "known_error": "In our tests of r²SCAN on 200 measured infrared and Raman lines of 41 crystals, half of the frequencies were within 1.6% and nine in ten within 7%, soft ones worst, but no intensity was compared with a measurement."}, "notes": ["By symmetry, the optical modes are 47A + 46B, seen in both Raman and infrared spectra.", "Only a few kinds of bond are examined in naming a mode's motion, so it may also stretch others.", "The lines are at their harmonic, transverse frequencies. Stability away from Γ wasn't calculated. Intensities are areas, averaged over directions and for a mole of the formula as it's written. A relative one has the largest as 100. Brackets give the direction of the field that is absorbed. Only the main shares of the kinetic energy are given.", "Harmonic stretches of bonds to H lie several per cent above the real ones.", "The remaining notes are on the crystal's structure and ground state.", "The gap in r²SCAN is typically 20 to 30% too narrow, by our tests."], "caution": "Some of these results are doubtful; see the notes after them.", "structure": {"cell": {"a": 5.18, "b": 8.461, "c": 8.836, "beta": 105.15}, "sites": [["K", "2a", 0.2039, 0, 0.0379], ["Li", "2a", 0.0979, 0.6892, 0.6581], ["N", "2a", 0.4128, 0.3092, 0.7375], ["N", "2a", 0.4462, 0.4518, 0.4266], ["H", "2a", 0.3268, 0.5476, 0.4291], ["H", "2a", 0.3569, 0.9827, 0.5408], ["H", "2a", 0.46, 0.3397, 0.6356], ["H", "2a", 0.4897, 0.2011, 0.7771], ["S", "2a", 0.0857, 0.308, 0.7055], ["S", "2a", 0.3608, 0.3701, 0.25], ["O", "2a", 0.0022, 0.4734, 0.6789], ["O", "2a", 0.0339, 0.7116, 0.4337], ["O", "2a", 0.0334, 0.243, 0.8465], ["O", "2a", 0.0777, 0.3307, 0.2264], ["O", "2a", 0.4033, 0.4822, 0.1333], ["O", "2a", 0.4727, 0.7288, 0.738]], "relaxed_in": "r²SCAN", "starting_structure": "a measured one from the Crystallography Open Database"}, "values": {"infrared_active_lines": 93, "strongest_line_cm-1": 3308, "its_intensity_km_per_mol": 462, "total_intensity_km_per_mol": 7553, "highest_polar_longitudinal_frequency_cm-1": 3496, "lines": [{"frequency_cm-1": 56, "symmetry": "A (∥ b)", "relative_intensity": 0, "raman_active": true, "kinetic_energy": "O 55%, S 24%", "motion": "shifts NH₂SO₃ groups"}, {"frequency_cm-1": 62, "symmetry": "A (∥ b)", "relative_intensity": 0, "raman_active": true, "kinetic_energy": "O 45%, S 24%, K 16%", "motion": "shifts NH₂SO₃ groups"}, {"frequency_cm-1": 64, "symmetry": "B (⊥ b)", "relative_intensity": 0, "raman_active": true, "kinetic_energy": "O 71%, S 20%", "motion": "shifts NH₂SO₃ groups"}, {"frequency_cm-1": 75, "symmetry": "B (⊥ b)", "relative_intensity": 2, "raman_active": true, "kinetic_energy": "O 61%, S 20%", "motion": "shifts NH₂SO₃ groups"}, {"frequency_cm-1": 76, "symmetry": "A (∥ b)", "relative_intensity": 0, "raman_active": true, "kinetic_energy": "O 49%, S 25%", "motion": "shifts NH₂SO₃ groups"}, {"frequency_cm-1": 83, "symmetry": "A (∥ b)", "relative_intensity": 3, "raman_active": true, "kinetic_energy": "K 44%, O 38%"}, {"frequency_cm-1": 88, "symmetry": "B (⊥ b)", "relative_intensity": 4, "raman_active": true, "kinetic_energy": "K 50%, O 36%"}, {"frequency_cm-1": 97, "symmetry": "B (⊥ b)", "relative_intensity": 2, "raman_active": true, "kinetic_energy": "O 49%, N 29%", "motion": "turns NH₂SO₃ groups"}, {"frequency_cm-1": 97, "symmetry": "A (∥ b)", "relative_intensity": 3, "raman_active": true, "kinetic_energy": "O 66%, K 24%", "motion": "turns NH₂SO₃ groups"}, {"frequency_cm-1": 108, "symmetry": "B (⊥ b)", "relative_intensity": 5, "raman_active": true, "kinetic_energy": "K 53%, O 26%"}, {"frequency_cm-1": 109, "symmetry": "A (∥ b)", "relative_intensity": 0, "raman_active": true, "kinetic_energy": "K 51%, O 29%"}, {"frequency_cm-1": 111, "symmetry": "A (∥ b)", "relative_intensity": 0, "raman_active": true, "kinetic_energy": "O 42%, K 35%"}, {"frequency_cm-1": 113, "symmetry": "B (⊥ b)", "relative_intensity": 0, "raman_active": true, "kinetic_energy": "O 66%", "motion": "turns NH₂SO₃ groups"}, {"frequency_cm-1": 117, "symmetry": "B (⊥ b)", "relative_intensity": 4, "raman_active": true, "kinetic_energy": "O 52%, K 24%, S 15%"}, {"frequency_cm-1": 120, "symmetry": "A (∥ b)", "relative_intensity": 0, "raman_active": true, "kinetic_energy": "O 55%, S 27%", "motion": "shifts NH₂SO₃ groups"}, {"frequency_cm-1": 130, "symmetry": "B (⊥ b)", "relative_intensity": 1, "raman_active": true, "kinetic_energy": "N 37%, O 36%", "motion": "turns NH₂SO₃ groups"}, {"frequency_cm-1": 131, "symmetry": "A (∥ b)", "relative_intensity": 0, "raman_active": true, "kinetic_energy": "O 51%, N 18%"}, {"frequency_cm-1": 136, "symmetry": "A (∥ b)", "relative_intensity": 0, "raman_active": true, "kinetic_energy": "O 49%, N 29%", "motion": "turns NH₂SO₃ groups"}, {"frequency_cm-1": 139, "symmetry": "B (⊥ b)", "relative_intensity": 4, "raman_active": true, "kinetic_energy": "O 55%, N 24%", "motion": "turns NH₂SO₃ groups"}, {"frequency_cm-1": 145, "symmetry": "A (∥ b)", "relative_intensity": 4, "raman_active": true, "kinetic_energy": "O 52%, N 30%", "motion": "turns NH₂SO₃ groups"}, {"frequency_cm-1": 149, "symmetry": "B (⊥ b)", "relative_intensity": 3, "raman_active": true, "kinetic_energy": "O 53%, S 23%", "motion": "shifts NH₂SO₃ groups"}, {"frequency_cm-1": 165, "symmetry": "A (∥ b)", "relative_intensity": 1, "raman_active": true, "kinetic_energy": "O 52%, N 22%", "motion": "turns NH₂SO₃ groups"}, {"frequency_cm-1": 175, "symmetry": "B (⊥ b)", "relative_intensity": 4, "raman_active": true, "kinetic_energy": "O 38%, K 37%, N 18%"}, {"frequency_cm-1": 176, "symmetry": "A (∥ b)", "relative_intensity": 2, "raman_active": true, "kinetic_energy": "O 48%, N 25%, K 20%", "motion": "turns NH₂SO₃ groups"}, {"frequency_cm-1": 185, "symmetry": "B (⊥ b)", "relative_intensity": 2, "raman_active": true, "kinetic_energy": "O 51%, K 31%"}, {"frequency_cm-1": 187, "symmetry": "A (∥ b)", "relative_intensity": 0, "raman_active": true, "kinetic_energy": "O 59%, K 25%"}, {"frequency_cm-1": 191, "symmetry": "B (⊥ b)", "relative_intensity": 5, "raman_active": true, "kinetic_energy": "O 60%, N 18%", "motion": "turns NH₂SO₃ groups"}, {"frequency_cm-1": 352, "symmetry": "A (∥ b)", "relative_intensity": 4, "raman_active": true, "kinetic_energy": "O 43%, H 33%", "motion": "bends NH₂SO₃ groups"}, {"frequency_cm-1": 353, "symmetry": "B (⊥ b)", "relative_intensity": 14, "raman_active": true, "kinetic_energy": "O 41%, H 36%", "motion": "bends NH₂SO₃ groups"}, {"frequency_cm-1": 370, "symmetry": "A (∥ b)", "relative_intensity": 2, "raman_active": true, "kinetic_energy": "O 50%, H 23%, N 16%", "motion": "bends NH₂SO₃ groups"}, {"frequency_cm-1": 372, "symmetry": "A (∥ b)", "relative_intensity": 21, "raman_active": true, "kinetic_energy": "Li 67%, O 22%"}, {"frequency_cm-1": 380, "symmetry": "B (⊥ b)", "relative_intensity": 9, "raman_active": true, "kinetic_energy": "O 42%, Li 27%", "motion": "bends NH₂SO₃ groups"}, {"frequency_cm-1": 387, "symmetry": "B (⊥ b)", "relative_intensity": 19, "raman_active": true, "kinetic_energy": "Li 41%, O 31%, N 16%"}, {"frequency_cm-1": 403, "symmetry": "A (∥ b)", "relative_intensity": 2, "raman_active": true, "kinetic_energy": "O 57%, N 27%", "motion": "bends NH₂SO₃ groups"}, {"frequency_cm-1": 406, "symmetry": "B (⊥ b)", "relative_intensity": 3, "raman_active": true, "kinetic_energy": "O 53%, N 28%", "motion": "bends NH₂SO₃ groups"}, {"frequency_cm-1": 411, "symmetry": "A (∥ b)", "relative_intensity": 3, "raman_active": true, "kinetic_energy": "Li 49%, O 26%"}, {"frequency_cm-1": 416, "symmetry": "B (⊥ b)", "relative_intensity": 12, "raman_active": true, "kinetic_energy": "Li 45%, O 33%"}, {"frequency_cm-1": 424, "symmetry": "B (⊥ b)", "relative_intensity": 33, "raman_active": true, "kinetic_energy": "Li 52%, O 28%"}, {"frequency_cm-1": 433, "symmetry": "A (∥ b)", "relative_intensity": 19, "raman_active": true, "kinetic_energy": "Li 38%, O 36%, N 18%", "motion": "bends NH₂SO₃ groups"}, {"frequency_cm-1": 438, "symmetry": "A (∥ b)", "relative_intensity": 26, "raman_active": true, "kinetic_energy": "Li 73%, O 17%"}, {"frequency_cm-1": 446, "symmetry": "B (⊥ b)", "relative_intensity": 7, "raman_active": true, "kinetic_energy": "Li 64%, O 19%"}, {"frequency_cm-1": 527, "symmetry": "B (⊥ b)", "relative_intensity": 14, "raman_active": true, "kinetic_energy": "H 43%, O 38%", "motion": "bends NH₂SO₃ groups"}, {"frequency_cm-1": 529, "symmetry": "A (∥ b)", "relative_intensity": 0, "raman_active": true, "kinetic_energy": "H 47%, O 34%", "motion": "bends NH₂SO₃ groups"}, {"frequency_cm-1": 546, "symmetry": "A (∥ b)", "relative_intensity": 0, "raman_active": true, "kinetic_energy": "O 68%, S 19%", "motion": "bends NH₂SO₃ groups"}, {"frequency_cm-1": 551, "symmetry": "B (⊥ b)", "relative_intensity": 7, "raman_active": true, "kinetic_energy": "O 68%, S 18%", "motion": "bends NH₂SO₃ groups"}, {"frequency_cm-1": 556, "symmetry": "A (∥ b)", "relative_intensity": 0, "raman_active": true, "kinetic_energy": "O 53%, H 18%, S 18%", "motion": "bends NH₂SO₃ groups"}, {"frequency_cm-1": 559, "symmetry": "B (⊥ b)", "relative_intensity": 23, "raman_active": true, "kinetic_energy": "O 51%, H 21%, S 17%", "motion": "bends NH₂SO₃ groups"}, {"frequency_cm-1": 578, "symmetry": "A (∥ b)", "relative_intensity": 7, "raman_active": true, "kinetic_energy": "O 47%, H 17%, N 17%", "motion": "bends NH₂SO₃ groups"}, {"frequency_cm-1": 581, "symmetry": "B (⊥ b)", "relative_intensity": 13, "raman_active": true, "kinetic_energy": "O 57%, S 17%, N 17%", "motion": "bends NH₂SO₃ groups"}, {"frequency_cm-1": 581, "symmetry": "A (∥ b)", "relative_intensity": 0, "raman_active": true, "kinetic_energy": "O 56%, S 17%", "motion": "bends NH₂SO₃ groups"}, {"frequency_cm-1": 585, "symmetry": "B (⊥ b)", "relative_intensity": 14, "raman_active": true, "kinetic_energy": "O 43%, N 18%, H 16%", "motion": "bends NH₂SO₃ groups"}, {"frequency_cm-1": 586, "symmetry": "B (⊥ b)", "relative_intensity": 5, "raman_active": true, "kinetic_energy": "O 51%, H 18%", "motion": "bends NH₂SO₃ groups"}, {"frequency_cm-1": 586, "symmetry": "A (∥ b)", "relative_intensity": 0, "raman_active": true, "kinetic_energy": "O 65%, S 21%", "motion": "bends NH₂SO₃ groups"}, {"frequency_cm-1": 591, "symmetry": "B (⊥ b)", "relative_intensity": 1, "raman_active": true, "kinetic_energy": "O 61%, S 21%", "motion": "bends NH₂SO₃ groups"}, {"frequency_cm-1": 594, "symmetry": "A (∥ b)", "relative_intensity": 0, "raman_active": true, "kinetic_energy": "O 53%, N 25%", "motion": "bends NH₂SO₃ groups"}, {"frequency_cm-1": 611, "symmetry": "B (⊥ b)", "relative_intensity": 25, "raman_active": true, "kinetic_energy": "H 57%, O 22%", "motion": "bends NH₂SO₃ groups"}, {"frequency_cm-1": 617, "symmetry": "A (∥ b)", "relative_intensity": 6, "raman_active": true, "kinetic_energy": "H 63%, O 16%", "motion": "bends NH₂SO₃ groups"}, {"frequency_cm-1": 778, "symmetry": "A (∥ b)", "relative_intensity": 2, "raman_active": true, "kinetic_energy": "N 42%, H 27%, S 20%", "motion": "stretches N–S"}, {"frequency_cm-1": 788, "symmetry": "B (⊥ b)", "relative_intensity": 69, "raman_active": true, "kinetic_energy": "N 48%, S 28%, H 16%", "motion": "stretches N–S"}, {"frequency_cm-1": 805, "symmetry": "A (∥ b)", "relative_intensity": 6, "raman_active": true, "kinetic_energy": "N 54%, S 24%", "motion": "stretches N–S"}, {"frequency_cm-1": 807, "symmetry": "B (⊥ b)", "relative_intensity": 83, "raman_active": true, "kinetic_energy": "N 52%, S 22%, H 17%", "motion": "stretches N–S"}, {"frequency_cm-1": 887, "symmetry": "A (∥ b)", "relative_intensity": 22, "raman_active": true, "kinetic_energy": "H 54%, N 22%", "motion": "bends NH₂SO₃ groups"}, {"frequency_cm-1": 913, "symmetry": "B (⊥ b)", "relative_intensity": 12, "raman_active": true, "kinetic_energy": "H 69%", "motion": "bends NH₂SO₃ groups"}, {"frequency_cm-1": 951, "symmetry": "B (⊥ b)", "relative_intensity": 6, "raman_active": true, "kinetic_energy": "H 67%", "motion": "bends NH₂SO₃ groups"}, {"frequency_cm-1": 966, "symmetry": "A (∥ b)", "relative_intensity": 0, "raman_active": true, "kinetic_energy": "H 67%, O 18%", "motion": "bends NH₂SO₃ groups"}, {"frequency_cm-1": 1054, "symmetry": "B (⊥ b)", "relative_intensity": 20, "raman_active": true, "kinetic_energy": "O 80%, S 17%", "motion": "stretches S–O symmetrically"}, {"frequency_cm-1": 1061, "symmetry": "A (∥ b)", "relative_intensity": 20, "raman_active": true, "kinetic_energy": "O 79%, S 17%", "motion": "stretches S–O symmetrically"}, {"frequency_cm-1": 1068, "symmetry": "A (∥ b)", "relative_intensity": 0, "raman_active": true, "kinetic_energy": "O 77%, S 19%", "motion": "stretches S–O symmetrically"}, {"frequency_cm-1": 1068, "symmetry": "B (⊥ b)", "relative_intensity": 74, "raman_active": true, "kinetic_energy": "O 79%, S 18%", "motion": "stretches S–O symmetrically"}, {"frequency_cm-1": 1118, "symmetry": "A (∥ b)", "relative_intensity": 13, "raman_active": true, "kinetic_energy": "H 59%, O 27%", "motion": "bends NH₂SO₃ groups"}, {"frequency_cm-1": 1125, "symmetry": "B (⊥ b)", "relative_intensity": 17, "raman_active": true, "kinetic_energy": "H 65%, O 23%", "motion": "bends NH₂SO₃ groups"}, {"frequency_cm-1": 1170, "symmetry": "A (∥ b)", "relative_intensity": 58, "raman_active": true, "kinetic_energy": "H 47%, O 33%, S 15%"}, {"frequency_cm-1": 1173, "symmetry": "B (⊥ b)", "relative_intensity": 8, "raman_active": true, "kinetic_energy": "H 57%, O 28%", "motion": "bends NH₂SO₃ groups"}, {"frequency_cm-1": 1181, "symmetry": "A (∥ b)", "relative_intensity": 34, "raman_active": true, "kinetic_energy": "O 42%, S 32%, H 23%", "motion": "stretches S–O antisymmetrically"}, {"frequency_cm-1": 1194, "symmetry": "B (⊥ b)", "relative_intensity": 95, "raman_active": true, "kinetic_energy": "O 52%, S 40%", "motion": "stretches S–O antisymmetrically"}, {"frequency_cm-1": 1211, "symmetry": "A (∥ b)", "relative_intensity": 96, "raman_active": true, "kinetic_energy": "O 49%, S 42%", "motion": "stretches S–O antisymmetrically"}, {"frequency_cm-1": 1218, "symmetry": "B (⊥ b)", "relative_intensity": 84, "raman_active": true, "kinetic_energy": "O 42%, S 42%", "motion": "stretches S–O antisymmetrically"}, {"frequency_cm-1": 1234, "symmetry": "A (∥ b)", "relative_intensity": 67, "raman_active": true, "kinetic_energy": "S 38%, O 33%, H 25%", "motion": "stretches S–O antisymmetrically"}, {"frequency_cm-1": 1243, "symmetry": "B (⊥ b)", "relative_intensity": 30, "raman_active": true, "kinetic_energy": "O 42%, S 40%, H 16%", "motion": "stretches S–O antisymmetrically"}, {"frequency_cm-1": 1274, "symmetry": "B (⊥ b)", "relative_intensity": 67, "raman_active": true, "kinetic_energy": "S 42%, O 41%", "motion": "stretches S–O antisymmetrically"}, {"frequency_cm-1": 1287, "symmetry": "A (∥ b)", "relative_intensity": 1, "raman_active": true, "kinetic_energy": "S 42%, O 41%", "motion": "stretches S–O antisymmetrically"}, {"frequency_cm-1": 1590, "symmetry": "B (⊥ b)", "relative_intensity": 13, "raman_active": true, "kinetic_energy": "H 93%", "motion": "bends NH₂SO₃ groups"}, {"frequency_cm-1": 1594, "symmetry": "A (∥ b)", "relative_intensity": 9, "raman_active": true, "kinetic_energy": "H 92%", "motion": "bends NH₂SO₃ groups"}, {"frequency_cm-1": 1605, "symmetry": "A (∥ b)", "relative_intensity": 0, "raman_active": true, "kinetic_energy": "H 92%", "motion": "bends NH₂SO₃ groups"}, {"frequency_cm-1": 1611, "symmetry": "B (⊥ b)", "relative_intensity": 3, "raman_active": true, "kinetic_energy": "H 91%", "motion": "bends NH₂SO₃ groups"}, {"frequency_cm-1": 3305, "symmetry": "A (∥ b)", "relative_intensity": 1, "raman_active": true, "kinetic_energy": "H 95%", "motion": "stretches N–H symmetrically"}, {"frequency_cm-1": 3308, "symmetry": "B (⊥ b)", "relative_intensity": 100, "raman_active": true, "kinetic_energy": "H 95%", "motion": "stretches N–H symmetrically"}, {"frequency_cm-1": 3369, "symmetry": "B (⊥ b)", "relative_intensity": 21, "raman_active": true, "kinetic_energy": "H 95%", "motion": "stretches N–H"}, {"frequency_cm-1": 3371, "symmetry": "A (∥ b)", "relative_intensity": 52, "raman_active": true, "kinetic_energy": "H 95%", "motion": "stretches N–H symmetrically"}, {"frequency_cm-1": 3412, "symmetry": "A (∥ b)", "relative_intensity": 96, "raman_active": true, "kinetic_energy": "H 91%", "motion": "stretches N–H antisymmetrically"}, {"frequency_cm-1": 3422, "symmetry": "B (⊥ b)", "relative_intensity": 49, "raman_active": true, "kinetic_energy": "H 92%", "motion": "stretches N–H antisymmetrically"}, {"frequency_cm-1": 3490, "symmetry": "A (∥ b)", "relative_intensity": 6, "raman_active": true, "kinetic_energy": "H 92%", "motion": "stretches N–H antisymmetrically"}, {"frequency_cm-1": 3491, "symmetry": "B (⊥ b)", "relative_intensity": 61, "raman_active": true, "kinetic_energy": "H 92%", "motion": "stretches N–H antisymmetrically"}]}, "ground_state": {"method": "r²SCAN", "program": "dft", "energy_above_hull_meV_per_atom": 74, "magnetic_order": "none"}, "notes_on_the_results": {"notes": ["The second strongest line, at 1211 cm⁻¹, is 96% as strong as the strongest, so a small error could make them change places.", "The Born charges, as means over directions and each element's atoms, are 1.22 for K, 1.12 for Li, −1.08 for N, 0.38 for H, 3.13 for S and −1.33 for O. A line's dipole needn't follow from the mean Born charges, since their principal values run from −1.61 to −0.72 for N, from 0.15 to 0.80 for H and from −2.22 to −0.85 for O."]}, "run_times": {"this_property": ["r²SCAN DFPT Γ-point phonons, permittivity and Born charges with their ground state (32 atoms, 24 k-points, further k-points of its own for the field's response): 3.4 min on 16 vCPUs (Intel Xeon)."]}}